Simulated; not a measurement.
{"formula": "Dy4CoCd", "space_group": "F-43m", "property": "Bader charges", "method": {"name": "r²SCAN, with Bader's analysis of the density", "program": "our DFT code", "known_error": "In our tests on ten compounds of lanthanides with 4f in the core, our DFT code's charge on the lanthanide was 0.03 to 0.08 e higher than VASP's, and no other element's differed by more."}, "notes": ["Sites are numbered by element in the order of the structure's list, and are given only where an element's atoms differ by 0.05 e or more.", "A Bader charge is not an oxidation state: in a salt it's usually smaller, and in an alloy it also counts how the atoms share the space.", "Our own script averages the atoms' charges, and gives any maximum of the density on a bond between two like atoms of a non-metal or metalloid to those atoms.", "Electrons between the atoms, as in an electride, count as an atom's unless the density has a maximum there.", "The remaining notes are on the crystal's structure and ground state.", "Dy is calculated as trivalent, with its 4f electrons held in the core, so their moment and levels are left out. Its PAW file is pslibrary's, regenerated with an added f projector that was set by agreement with VASP."], "structure": {"cell": {"a": 13.33}, "sites": [["Dy", "16e", 0.0964, 0.0964, 0.0964], ["Dy", "24f", 0.3109, 0, 0], ["Dy", "24g", 0.5615, 0.25, 0.25], ["Co", "16e", 0.8905, 0.8905, 0.8905], ["Cd", "16e", 0.3298, 0.3298, 0.3298]], "relaxed_in": "r²SCAN", "starting_structure": "a calculated one from the Materials Project"}, "values": {"mean_charges_e": {"Dy": 0.88, "Co": -2.13, "Cd": -1.33}, "charges_of_unlike_sites_e": {"Dy1": 1.06, "Dy2": 0.71, "Dy3": 0.92}, "mean_basin_volumes_Å3": {"Dy": 22.6, "Co": 26.4, "Cd": 30.7}, "electrons_outside_the_atoms_per_formula_unit": null}, "ground_state": {"method": "r²SCAN", "program": "our DFT code", "energy_above_hull_meV_per_atom": 0, "magnetic_order_without_4f_moments": "none"}, "notes_on_the_results": {"notes": ["The density has maxima away from the nuclei, whose electrons belong to no atom.", "Some maxima of the density away from the nuclei are so faint that a small change of the density could remove them, so we give no value for the electrons outside the atoms. Summed over a formula unit's atoms, the charges equal the number of those electrons, so the mean charges share that doubt.", "The remaining notes are on the crystal's structure and ground state.", "In r²SCAN the crystal came out without moments, but a metal with much Dy can have a lower state with weak 5d moments, as the element has. Its formation energy, and any height above the hull, would then be slightly too high."]}, "run_times": {"this_property": ["Our DFT code, r²SCAN single point with Bader charges (24 atoms, 6×6×6 k-mesh): 52 s on 16 vCPUs (AMD EPYC)."]}}